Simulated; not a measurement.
{"formula": "Ge4Se3S", "space_group": "P-1", "property": "band gap under pressure", "method": {"name": "r²SCAN+rVV10, from cells of slightly less and more volume with the shape and atoms relaxed, at 0 K", "program": "dft", "known_error": "In our tests of r²SCAN on nine mostly stiff crystals without moments, the gap's dE/d ln V was on average 1.0 eV from the measured one and its dE/dP 7 meV per GPa, though a soft crystal's error per GPa can be many times that."}, "notes": ["Its molecules, chains or layers are only weakly bound to one another, so the modulus, and any slope per GPa, is rough.", "The remaining notes are on the crystal's structure and ground state.", "The gap in r²SCAN+rVV10 is typically 20 to 30% too narrow, by our tests."], "values": {"gap_slope_with_pressure_meV_per_GPa": -58.5, "gap_slope_with_log_volume_eV": 1.51, "least_direct_gap_slope_with_log_volume_eV": 1.51, "hydrostatic_bulk_modulus_GPa": 25.9}, "structure": {"cell": {"a": 5.877, "b": 5.877, "c": 11.481, "alpha": 101.78, "beta": 102.24, "gamma": 100.62}, "sites": [["Ge", "2i", 0.1279, 0.2457, 0.1247], ["Ge", "2i", 0.2415, 0.6162, 0.6207], ["Ge", "2i", 0.244, 0.8698, 0.3799], ["Ge", "2i", 0.3624, 0.255, 0.8678], ["Se", "2i", 0.2074, 0.6968, 0.1511], ["Se", "2i", 0.2975, 0.8065, 0.8499], ["Se", "2i", 0.3034, 0.2988, 0.3547], ["S", "2i", 0.1889, 0.2113, 0.6501]], "relaxed_in": "r²SCAN+rVV10", "starting_structure": "an ordered model of a disordered alloy, made by putting other elements into a structure from the Materials Project or the Crystallography Open Database and relaxing it with the learned potential PET-OMat"}, "ground_state": {"method": "r²SCAN+rVV10", "program": "dft", "energy_above_hull_meV_per_atom": 31, "band_gap_eV": 1.11, "magnetic_order": "none"}, "notes_on_the_results": {"notes": ["With 2% less and more volume (steps of 0.02 in ln V), and the shape and atoms relaxed, the pressure changes by +0.56 and −0.48 GPa, which is a bulk modulus of 25.9 GPa. Each 1% of volume changes a by 0.33%, b by 0.34% and c by 0.38%, and the angles too.", "The r²SCAN+rVV10 gap changes by −27 meV when squeezed and by +34 meV when stretched, so dE/d ln V is 1.51 eV and dE/dP is −58.5 meV per GPa.", "The gap stays direct, so the least direct gap has nearly the same slope."]}, "run_times": {"this_property": ["r²SCAN+rVV10 relaxation in a fixed cell, 11 runs (16 atoms, 140 k-points): from 28 s (3 steps) to 66 s (7 steps) on 16 vCPUs (AMD EPYC), summing to 8.8 min.", "r²SCAN+rVV10 single point with band energies, 3 runs (16 atoms): from 10 s (30 k-points, bands at 52 k-points) to 12 s (32 k-points, bands at 61 k-points) on 16 vCPUs (AMD EPYC), summing to 33 s.", "Together these used 2.5 vCPU-hours."]}}